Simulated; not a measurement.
{"formula": "La2CoRhN", "space_group": "P4/mmm", "property": "relaxed structure and formation energy", "method": {"name": "r²SCAN", "program": "dft", "known_error": "On magnetic metals in our tests, it missed measured formation enthalpies by 0.08 eV per atom and volumes by 2% on average. Its competing phases and elements may have used any of our builds. Put on one zero, their energies agreed within 0.13 meV per atom in nine of ten, but about one magnetic run in fifty ended in another state."}, "notes": ["A learned potential took the relaxation's first steps, and DFT finished it. No distortion of lower symmetry was looked for, except any that an order of spins or orbitals brings, so the crystal may be unstable against one.", "The hull is built from a list of measured and predicted phases of these elements, in the same method. Most of those were relaxed by a learned potential and then loosely by DFT, which in a few left the potential's cell as it was.", "In our tests the cohesive energies of 22 transition metals missed by 0.4 eV per atom on average, and a compound carries its elements' errors in proportion.", "The states at the Fermi level are averaged over about 0.1 eV.", "Our list of phases has no other structure of this formula, so none was compared.", "r²SCAN can give a metal moments that are too large, or that the real one lacks, and can choose the wrong order.", "r²SCAN puts the magnetic metals Cr, Fe and Co too low in energy beside many of their compounds, so this crystal's energy above the hull may be too high."], "values": {"formation_energy_eV_per_atom": -0.769, "energy_above_hull_meV_per_atom": 168, "cohesive_energy_eV_per_atom": 5.33, "band_gap_eV": 0.0, "states_at_fermi_level_per_eV_per_atom": 0.35, "unenhanced_sommerfeld_coefficient_mJ_per_K2_per_mol_of_atoms": 0.82, "density_g_per_cm3": 7.76, "volume_Å3_per_atom": 19.4, "magnetic_order": "antiferromagnetic", "kind_of_order_is_decided_in_this_method": true, "net_moment_μB_per_formula_unit": 0.0, "dimensions_of_bonding": 3, "is_polar": false, "nearest_neighbours_Å": {"Co–N": 1.83, "La–N": 2.58, "La–Rh": 3.16}, "neighbours": {"La": "2 N at 2.58 Å (180° apart), 4 Co at 3.16 Å, 4 Rh at 3.16 Å and 6 La (4 at 3.64 and 2 at 3.65 Å)", "Co": "2 N at 1.83 Å (180° apart) and 8 La at 3.16 Å", "Rh": "8 La at 3.16 Å, 4 Co at 3.64 Å and 2 Rh at 3.65 Å", "N": "2 Co at 1.83 Å (180° apart) and 4 La at 2.58 Å [NCo₂La₄ octahedron]"}, "shortest_distances_of_other_pairs_Å": {"Co–Co": 3.65}, "lowest_mixture_of_other_formulas": [{"formula": "LaN", "space_group": "I4mm", "share_of_atoms": 0.4, "formation_energy_eV_per_atom": -1.531, "structure_is_from": "our own calculations"}, {"formula": "LaRh", "space_group": "P6_3/mmc", "share_of_atoms": 0.4, "formation_energy_eV_per_atom": -0.812, "structure_is_from": "Alexandria"}, {"formula": "Co", "share_of_atoms": 0.2}], "energy_above_that_mixture_meV_per_atom": 168}, "structure": {"cell": {"a": 5.154, "c": 3.653}, "sites": [["La", "2e", 0, 0.5, 0.5], ["Co", "1a", 0, 0, 0], ["Rh", "1c", 0.5, 0.5, 0], ["N", "1b", 0, 0, 0.5]], "relaxed_in": "r²SCAN", "before_relaxation": {"source": "a calculated one from the Alexandria database", "space_group": "P4/mmm", "cell": {"a": 5.219, "c": 3.557}, "sites": [["La", "2e", 0, 0.5, 0.5], ["Co", "1a", 0, 0, 0], ["Rh", "1c", 0.5, 0.5, 0], ["N", "1b", 0, 0, 0.5]]}}, "notes_on_the_results": {"notes": ["The formation energy is relative to double hcp La, ferromagnetic fcc Co (lower in r²SCAN than its usual form), fcc Rh and N₂ molecules.", "The LaN in the mixture lies 12 meV per atom below a measured form, which is in space group Fm-3m (COD 1537959)."]}, "run_times": {"relaxation_and_ground_state": ["The learned potential PET-OMat, first guess at the structure, which DFT may not use (5 atoms): 7 s on 4 vCPUs (Intel Xeon).", "r²SCAN single point, 11 runs: from 5 s (5 atoms, 320 k-points, light settings) to 36 s (10 atoms, 160 k-points, spin-polarised, light settings) on 4 vCPUs, summing to 3.0 min.", "r²SCAN single point, 6 runs (spin-polarised): from 11 s (10 atoms, 8×8×8 k-mesh) to 38 s (20 atoms, 240 k-points) on 16 vCPUs, summing to 2.0 min.", "r²SCAN relaxation, 3 runs (5 atoms): from 20 s (350 k-points, 6 steps) to 37 s (384 k-points, spin-polarised, 7 steps) on 4 vCPUs (Intel Xeon), summing to 92 s.", "r²SCAN relaxation, 5 runs (spin-polarised): from 13 s (10 atoms, 245 k-points, 6 steps) to 96 s (20 atoms, 120 k-points, 7 steps) on 16 vCPUs, summing to 3.1 min.", "r²SCAN single point with band energies (10 atoms, 448 k-points, bands at 138 k-points, spin-polarised): 17 s on 16 vCPUs (AMD EPYC).", "Together these used 1.7 vCPU-hours."]}}